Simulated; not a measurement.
{"formula": "CaIr2Ge2", "space_group": "I4/mmm", "property": "electric field gradients and quadrupole couplings", "method": {"name": "r²SCAN", "program": "dft", "known_error": "These runs use's own PAW data, which differ from the ground state's."}, "notes": ["The gradients are for atoms at rest. Vzz is the tensor's principal value of largest size. A coupling is the size of eQVzz/h, for the isotope's tabulated quadrupole moment Q (Stone, IAEA, INDC(NDS)-0833, 2021).", "Spin–orbit coupling is left out, which can move the gradients at and beside Ir. In our tests it moved some heavy elements' by next to nothing, and Bi's in Bi₂Se₃ by over half."], "caution": "Some of these results are doubtful; see the notes after them.", "values": {"sites": {"Ca": {"Vzz_1e21_V_per_m2": -2.33, "asymmetry": 0.0, "isotope": "43Ca", "quadrupole_coupling_size_MHz": 2.3, "highest_NQR_line_MHz": 0.493}, "Ir": {"Vzz_1e21_V_per_m2": 3.82, "asymmetry": 0.0, "Vzz_axis": "along c", "isotope": "191Ir", "quadrupole_coupling_size_MHz": 75.4, "highest_NQR_line_MHz": 37.7}, "Ge": {"Vzz_1e21_V_per_m2": 3.83, "asymmetry": 0.0, "isotope": "73Ge", "quadrupole_coupling_size_MHz": 18.2, "highest_NQR_line_MHz": 3.03}}}, "structure": {"cell": {"a": 4.16, "c": 10.357}, "sites": [["Ca", "2a", 0, 0, 0], ["Ir", "4d", 0, 0.5, 0.25], ["Ge", "4e", 0, 0, 0.375]], "relaxed_in": "r²SCAN", "starting_structure": "a calculated one from the Materials Project"}, "ground_state": {"method": "r²SCAN", "program": "dft", "energy_above_hull_meV_per_atom": 0, "magnetic_order": "none"}, "notes_on_the_results": {"notes": ["By Löwdin's projections in the DFT code, Ir's d orbitals hold 8.12 electrons, and dxy + dx²−y² − (dxz + dyz)/2 − dz² is −0.18, with z along the axis of Vzz. These counts move charge from anions to cations, so they compare only between sites with like neighbours, and to about 0.03 electron. A positive imbalance makes Vzz more positive, but uneven p orbitals, which aren't counted, often outweigh it.", "The gradient at Ir is less sure than the known error says.", "At Ca and Ge, a coarser mesh of k-points may change the gradient by up to a quarter, or by 0.04 × 10²¹ V/m² where it is small."]}, "run_times": {"this_property": ["r²SCAN single point with electric field gradients (5 atoms, 4,608 k-points): 70 s on 4 vCPUs (Intel Xeon).", "r²SCAN single point with electric field gradients on a coarser k-mesh as a check (5 atoms, 2,025 k-points): 23 s on 4 vCPUs (Intel Xeon).", "r²SCAN single point (5 atoms, 972 k-points): 9 s on 4 vCPUs (AMD EPYC).", "Together these used 6.8 vCPU-minutes."]}}